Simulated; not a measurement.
{"formula": "Ba3WO6", "space_group": "Fm-3m", "property": "barrier to an ion's migration", "of": {"ion": "O", "charge": -2, "mechanism": "interstitial", "path": "the easiest"}, "method": {"name": "a search for hops in the learned potential PET-MAD, which gave no path to be calculated in r²SCAN", "program": "UPET 0.3.1 and ASE 3.30", "known_error": "For insulators' own interstitials we have compared only four barriers with measurements, and plain r²SCAN was 0.2 to 0.4 eV too low for F in three fluorites, and 0.06 for Ag in AgBr."}, "notes": ["Within one search, any second potential only recalculates the energies, with no atom moved, and its figures aren't given here.", "The values leave out spin–orbit coupling.", "The remaining notes are on the crystal's structure and ground state.", "A real form can lie above another if it is made at high pressure or temperature. DFT can also misrank two forms, as r²SCAN puts rutile above anatase, and hcp Co above bcc.", "In a wide-gap oxide of Ti, V, Nb, Ta, Mo or W, the gap in r²SCAN is typically 0 to 15% below the measured edge of absorption, by our tests."], "values": {"barrier_eV": null}, "structure": {"cell": {"a": 8.852}, "sites": [["Ba", "4a", 0, 0, 0], ["Ba", "8c", 0.25, 0.25, 0.25], ["W", "4b", 0.5, 0.5, 0.5], ["O", "24e", 0.2831, 0, 0]], "relaxed_in": "r²SCAN", "starting_structure": "a calculated one from the Materials Project"}, "ground_state": {"method": "r²SCAN", "program": "dft", "energy_above_hull_meV_per_atom": 106, "magnetic_order": "none"}, "notes_on_the_results": {"notes": ["No barrier is given, since the perfect crystal is unstable in the learned potential PET-MAD: relaxed from small random shifts, its atoms end up to 1.6 Å from their sites, and its energy falls by 79 meV per atom, which is too far for the search to follow hops between those sites. That rests on structures that the potential relaxed and DFT didn't.", "The remaining notes are on the crystal's structure and ground state.", "The crystal lies 106 meV per atom above another structure of this formula, one built by analogy with a form of Sr₃WO₆, in space group P1."]}, "run_times": {"this_property": ["The learned potential PET-MAD, relaxations and nudged elastic bands for an interstitial's hops, unfinished (81 atoms): 66 s on 16 vCPUs (AMD EPYC)."]}}